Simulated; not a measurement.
{"formula": "BaSr3Ti4O12", "space_group": "P4/mmm", "property": "surface energy and band edges", "of": {"face": "(1 0 1)", "termination": "half a plane of SrO, with TiO2 at 0.49 Å, SrO at 0.95 Å, TiO2 at 1.43 Å and BaO at 1.91 Å beneath it as cut"}, "method": {"name": "r²SCAN on a slab, with HSE06 for the band edges that are marked so", "program": "dft", "known_error": "In our tests on ten faces, ionisation energies were on average 0.4 eV off in HSE06 and 0.8 in r²SCAN, and up to 1.1 and 1.7 too low (MgO), and seven faces' affinities 0.3 and 0.4 eV off on average, and up to 0.9 and 1.2; the surface energy is untested."}, "notes": ["The cut leaves half of one plane on each side, and a face that ends in a whole plane can have very different values.", "The slab is bare and stoichiometric. A learned potential (PET-OMat) chose its cut and starting positions, from which r²SCAN relaxed it, with its middle held. A reconstruction may have been missed.", "The remaining notes are on the crystal's structure and ground state.", "The gap in r²SCAN is typically 20 to 30% too narrow, by our tests."], "caution": "Some of these results are doubtful; see the notes after them.", "structure": {"cell": {"a": 3.929, "c": 15.716}, "sites": [["Ba", "1a", 0, 0, 0], ["Sr", "1b", 0, 0, 0.5], ["Sr", "2g", 0, 0, 0.2524], ["Ti", "2h", 0.5, 0.5, 0.1288], ["Ti", "2h", 0.5, 0.5, 0.3762], ["O", "1c", 0.5, 0.5, 0], ["O", "1d", 0.5, 0.5, 0.5], ["O", "2h", 0.5, 0.5, 0.2522], ["O", "4i", 0, 0.5, 0.1305], ["O", "4i", 0, 0.5, 0.3762]], "relaxed_in": "r²SCAN", "starting_structure": "a calculated one from the Materials Project", "slab": {"atoms": 200, "thickness_A": 19.1, "surface_cell": {"a": 7.86, "b": 16.2, "gamma": 90.0}}}, "values": {"surface_energy_J_per_m2": 1.2, "ionisation_energy_eV": 5.04, "electron_affinity_eV": 2.82, "ionisation_energy_hse06_eV": 5.71, "electron_affinity_hse06_eV": 2.43, "gap_at_face_eV": 2.22, "tensile_surface_stress_averaged_over_directions_N_per_m": 0.5, "outer_atoms_move_out_from_slab_middle_A": {"O": 0.02, "Sr": -0.29}}, "ground_state": {"method": "r²SCAN", "program": "dft", "energy_above_hull_meV_per_atom": 4, "magnetic_order": "none"}, "notes_on_the_results": {"notes": ["The surface stress isn't converged with thickness: a thinner slab gives 0.9 N/m.", "The cut breaks 22.0 Sr–O (2.74 to 2.78 Å), 7.9 Ti–O (1.96 to 2.02 Å) and 6.3 Ba–O (2.78 to 2.84 Å) bonds per nm², for the two new faces together.", "Another cut of this face gives 1.31 J/m², as the mean of its two sides.", "Another cut of this face gives 1.23 J/m²."]}, "run_times": {"this_property": ["The learned potential PET-OMat, first guess at the structure, which DFT may not use (20 atoms): 9 s on 4 vCPUs (AMD EPYC).", "The learned potential PET-OMat, screening and relaxations of candidate slabs, 3 runs (at most 128 atoms): from 60 s (1 face) to 7.8 min (14 faces) on 16 vCPUs, summing to 11 min.", "r²SCAN single point, 9 runs: from 9 s (20 atoms, 16 k-points, cell with vacuum) to 40 s (40 atoms, 36 k-points, cell with vacuum) on 4 vCPUs (AMD EPYC), summing to 3.6 min.", "r²SCAN single point, 15 runs: from 16 s (60 atoms, 4 k-points, cell with vacuum) to 5.8 min (100 atoms, 56 k-points, cell with vacuum) on 16 vCPUs (AMD EPYC), summing to 23 min.", "r²SCAN relaxation in a fixed cell (20 atoms, 25 k-points, cell with vacuum, 5 steps): 19 s on 4 vCPUs (AMD EPYC).", "r²SCAN relaxation in a fixed cell, 9 runs (cell with vacuum): from 14 s (40 atoms, 25 k-points, 6 steps) to 6.4 min (200 atoms, 3 k-points, 9 steps) on 16 vCPUs, summing to 18 min.", "r²SCAN single point with band energies, 5 runs (cell with vacuum): from 29 s (40 atoms, 36 k-points, bands at 23 k-points) to 9.1 min (200 atoms, 6 k-points, bands at 14 k-points) on 16 vCPUs (AMD EPYC), summing to 24 min.", "r²SCAN single point with band energies (20 atoms, 36 k-points, bands at 1 k-point): 8 s on 4 vCPUs (AMD EPYC).", "HSE06 single point with band energies (20 atoms, 36 k-points, bands at 1 k-point): 22 s on 16 vCPUs (AMD EPYC).", "HSE06 single point, 3 runs (cell with vacuum): from 53 s (20 atoms, 16 k-points) to 17 min (60 atoms, 4 k-points) on 16 vCPUs (AMD EPYC), summing to 29 min.", "HSE06 single point, 2 runs (120 atoms, 2 k-points, cell with vacuum): 54 to 58 min each on 32 vCPUs (Intel Xeon).", "Together these used 88 vCPU-hours.", "These runs were for 5 cuts of its faces together."]}}